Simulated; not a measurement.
{"formula": "Ca12Zn6Al", "space_group": "Im-3", "property": "electric field gradients and quadrupole couplings", "method": {"name": "r²SCAN", "program": "dft", "known_error": "In our tests on 74 crystals, 83 quadrupole couplings of various elements lay typically 10% from the measured ones, and within 25% four times in five, though small ones can be far off."}, "notes": ["The gradients are for atoms at rest. Vzz is the tensor's principal value of largest size. A coupling is the size of eQVzz/h, for the isotope's tabulated quadrupole moment Q (Stone, IAEA, INDC(NDS)-0833, 2021)."], "caution": "Some of these results are doubtful; see the notes after them.", "structure": {"cell": {"a": 10.439}, "sites": [["Ca", "24g", 0, 0.1835, 0.2898], ["Zn", "12e", 0.1211, 0, 0.5], ["Al", "2a", 0, 0, 0]], "relaxed_in": "r²SCAN", "starting_structure": "a calculated one from the Alexandria database"}, "values": {"sites": {"Ca": {"Vzz_1e21_V_per_m2": 1.42, "asymmetry": 0.04, "isotope": "43Ca", "quadrupole_coupling_size_MHz": 1.4, "highest_NQR_line_MHz": 0.3}, "Zn": {"Vzz_1e21_V_per_m2": 3.98, "asymmetry": 0.86, "Vzz_axis": "along ⟨100⟩", "isotope": "67Zn", "quadrupole_coupling_size_MHz": 11.7, "highest_NQR_line_MHz": 3.18}, "Al": {"Vzz_1e21_V_per_m2": 0.0}}}, "ground_state": {"method": "r²SCAN", "program": "dft", "energy_above_hull_meV_per_atom": 24, "magnetic_order": "none"}, "notes_on_the_results": {"notes": ["At Ca, a coarser mesh of k-points may change the gradient by up to a quarter, or by 0.04 × 10²¹ V/m² where it is small.", "Where the asymmetry is near 1, Vzz's sign and axis say little."]}, "run_times": {"this_property": ["r²SCAN single point with electric field gradients, 2 runs (19 atoms): 9 s (6×6×6 k-mesh) and 12 s (7×7×7 k-mesh) on 16 vCPUs (AMD EPYC)."]}}